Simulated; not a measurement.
{"material": "amorphous SiO₂/largely crystalline HfO₂ with an oxide layer of 50% Gd and 50% Ho", "family": "dipole layers between amorphous silica and largely crystalline hafnia", "design": {"dopant": "Ho", "codopant": "Gd", "share": 50}, "added_cations_1e14_per_cm2": {"Gd": 3.63, "Ho": 3.63}, "method": "Learned potentials made this structure. NEP89 quenched the two films, and PET-MAD relaxed them, and then, with every mass set to 25 u, melted the middle of the stack at 5000 K, held it at 3200 K for 4.5 ps, cooled it to 1400 K in 9 ps and then to 100 K, and relaxed it. r²SCAN in VASP at 420 eV (PAW, Γ point, dipole correction) then relaxed it for up to 12 steps, towards 0.12 eV/Å. Atoms tagged 0 stayed where the potentials put them, and those tagged 2 moved as one body. A threshold shift is the vacuum step of a blank, which is the same stack with a layer of HfO₂, less this stack's. The learned potential is poor for open 4f shells, so it melted Y in place of Gd, and only the DFT relaxation tells the two apart. There Gd is trivalent, with its 4f electrons held in the core, so their levels are left out of the gap. The learned potential is poor for open 4f shells, so it melted Y in place of Ho, and only the DFT relaxation tells the two apart. There Ho is trivalent, with its 4f electrons held in the core, so their levels are left out of the gap. Our DFT code has no PAW file of Eu, Gd or Yb with 4f in the core, so VASP calculated these cells. The undoped ones are our DFT code's.", "check_against_measurements": "This method missed its check: for six elements, differences between mean shifts were 0.32 V off, where 0.25 was allowed and predicting no change gives 0.44. That supports a large change's direction, and not its size. The other quantities are unchecked. Measured with Gd alone, in other stacks: about −0.35 V from a cap of unknown dose, though +0.11 V without the gate's silicon overlayer (Caraveo-Frescas et al., Applied Physics Letters, 2012). No measured shift was compared for Ho.", "limits": "There is no silicon channel, gate metal or fixed charge, and the layer was put at the interface by hand. The potentials have no explicit long-range electrostatics. PET-MAD's energies favour large dipoles more than r²SCAN's do, so it probably exaggerates differences between layers. The slab's free faces can set its gap. The melt's height is fixed by an assumed volume for each oxide, which the added thickness mostly repeats.", "note": "This is one small glass. Its step scatters from glass to glass by 0.6 to 1.2 V, depending on the layer, so only the mean of many is a prediction. A state's shares are of its weight inside VASP's PAW spheres, and another division would give other shares.", "caution": "Some of these results are doubtful; see the notes after them.", "zero_of_the_shifts": "The blank only adds HfO₂ to HfO₂, which should shift nothing, yet its vacuum step lies 0.26 ± 0.05 V from that of the stack with no layer, for an unknown cause. So the zero of these shifts is unsure by about that much, and those from the blank were mostly more negative than the measured ones.", "threshold_shift_of_all_cells_V": {"mean": -0.358, "standard_error": 0.07, "cells": 127, "mean_from_the_stack_with_no_layer": -0.099}, "r2SCAN": {"vacuum_step_hafnia_less_silica_eV": -1.13, "slab_gap_eV": 4.288, "highest_filled_state_shares": {"O": 0.95, "Si": 0.0, "Hf": 0.05, "Gd": 0.0, "Ho": 0.0}, "lowest_empty_state_shares": {"O": 0.15, "Si": 0.0, "Hf": 0.85, "Gd": 0.01, "Ho": 0.0}, "threshold_shift_V": -0.776, "largest_force_left_eV_per_angstrom": 0.11, "dopants": {"Gd": {"effective_coordination_number": 6.23, "oxygen_bond_angstrom": 2.358, "share_of_its_oxygens_on_Si": 0.48, "share_of_its_oxygens_on_Hf": 0.7}, "Ho": {"effective_coordination_number": 5.46, "oxygen_bond_angstrom": 2.257, "share_of_its_oxygens_on_Si": 0.83, "share_of_its_oxygens_on_Hf": 0.33}}, "Si_O_Si_bridges": 36, "oxygens_on_one_Si": 24, "O_O_bonds": 0}, "structure_from_the_learned_potentials": {"cell_angstrom": [10.5, 10.5, 29.0], "elements": "O O O O O Si O Si O O O O Si O Si O Si O Si O O O O Si O Si Si Si O Si O O O Si O Si Si O Si Si O O Si O O Si O Si O O O O O O O Si Si O O O O Si O O O O O O Si O O Si O Hf O O O O Hf Hf O O Hf O O Hf O O Hf O Hf O O O O O Hf O Hf O O O O O O O Hf O O O Hf Hf Hf O O Hf O Hf Hf O O O Hf Hf Hf O O O O O O Hf Hf Hf O O Hf O O O O O O Hf O O O O Gd Ho O O Gd O Gd O Gd O O Ho Ho O Ho O", "tags": "00010111010101100110000000010110111000000010110111001100010111111011110112222121121122112121222212112222122121122112121222111122211211121111121211111111111111111111", "positions_angstrom": [[1.98, 3.914, 7.922], [7.871, 2.614, 8.04], [5.545, 5.747, 6.544], [3.095, 9.87, 10.549], [4.013, 0.08, 5.964], [2.192, 3.087, 17.056], [4.264, 6.782, 8.963], [2.04, 4.868, 11.288], [9.98, 6.447, 5.162], [0.178, 5.637, 14.708], [4.756, 4.007, 8.312], [5.113, 0.145, 12.256], [0.583, 4.335, 8.652], [5.37, 8.568, 10.564], [4.313, 9.416, 11.538], [0.914, 9.46, 8.902], [7.845, 2.907, 6.425], [5.935, 10.125, 14.798], [2.004, 0.042, 9.53], [8.814, 4.104, 5.904], [8.344, 1.584, 5.59], [6.611, 7.559, 8.221], [1.002, 4.284, 5.508], [5.262, 9.753, 6.58], [1.362, 9.98, 6.388], [8.335, 0.04, 6.112], [10.143, 5.045, 6.003], [10.188, 0.92, 11.195], [5.351, 8.254, 5.956], [7.088, 4.753, 11.238], [9.951, 1.651, 12.622], [2.798, 0.661, 8.216], [8.903, 1.807, 17.549], [10.212, 8.99, 12.76], [8.608, 10.021, 16.33], [9.176, 7.733, 5.801], [5.084, 4.227, 6.742], [10.095, 8.07, 7.097], [2.203, 3.553, 6.334], [0.196, 9.522, 7.453], [6.27, 3.27, 6.174], [4.989, 9.603, 8.167], [5.198, 0.72, 13.805], [9.394, 0.018, 7.367], [8.936, 1.302, 10.209], [4.542, 5.191, 9.435], [2.123, 1.965, 6.029], [9.746, 0.648, 16.683], [10.062, 9.804, 11.391], [3.469, 4.568, 10.47], [6.756, 10.362, 6.451], [8.835, 9.25, 5.183], [0.978, 9.542, 13.653], [8.737, 9.01, 13.494], [10.26, 2.956, 8.824], [2.582, 0.539, 6.616], [6.294, 7.138, 6.674], [6.398, 1.887, 13.902], [7.734, 7.048, 5.993], [3.89, 8.367, 12.696], [7.894, 5.921, 11.963], [0.018, 6.527, 16.094], [5.927, 5.428, 10.287], [1.436, 3.824, 12.341], [1.14, 1.1, 10.429], [10.331, 5.324, 7.605], [6.114, 4.166, 12.441], [0.949, 5.063, 10.058], [8.749, 2.668, 9.383], [8.04, 3.744, 10.397], [3.7, 4.014, 5.926], [5.27, 8.147, 8.992], [3.895, 9.76, 18.391], [1.826, 7.287, 22.31], [5.324, 0.604, 23.838], [0.076, 0.918, 22.011], [5.323, 3.411, 23.776], [1.814, 7.257, 20.196], [8.827, 2.037, 22.305], [5.231, 9.854, 16.805], [8.935, 1.992, 20.205], [1.824, 0.604, 23.833], [3.399, 5.938, 19.662], [1.795, 2.745, 15.515], [5.328, 8.664, 23.784], [5.327, 7.288, 22.314], [8.995, 7.13, 15.999], [4.818, 4.434, 19.368], [3.577, 9.953, 23.409], [1.803, 1.958, 20.237], [0.078, 9.955, 23.407], [3.188, 9.46, 16.036], [3.576, 0.919, 22.018], [8.826, 5.852, 23.835], [5.321, 5.851, 23.838], [7.08, 8.696, 21.833], [4.81, 6.188, 16.292], [0.076, 6.171, 22.016], [0.137, 3.049, 19.733], [7.324, 5.973, 18.265], [1.824, 5.851, 23.831], [3.576, 6.171, 22.015], [1.822, 3.411, 23.77], [7.075, 6.172, 22.022], [6.978, 3.315, 18.709], [3.569, 3.441, 21.82], [0.073, 4.7, 23.4], [5.21, 1.591, 19.847], [0.076, 8.691, 21.83], [10.439, 5.579, 17.413], [0.138, 6.183, 19.397], [3.572, 4.701, 23.402], [5.325, 2.037, 22.309], [8.871, 10.117, 19.123], [3.41, 6.93, 17.886], [7.077, 9.954, 23.414], [0.189, 8.035, 18.3], [1.825, 2.036, 22.302], [5.023, 3.027, 17.88], [1.829, 8.662, 23.779], [8.824, 3.413, 23.774], [0.071, 3.442, 21.817], [2.158, 8.76, 17.651], [7.401, 1.104, 18.883], [10.394, 9.245, 19.88], [5.802, 4.234, 16.323], [7.074, 3.445, 21.823], [7.076, 0.922, 22.024], [8.828, 8.663, 23.787], [0.774, 3.066, 17.832], [5.312, 6.658, 20.248], [7.074, 4.702, 23.406], [6.581, 3.9, 14.422], [3.337, 0.754, 19.615], [9.303, 4.622, 19.535], [8.831, 0.605, 23.835], [6.676, 5.129, 19.908], [1.613, 4.786, 19.738], [6.576, 9.772, 18.335], [9.126, 7.422, 20.161], [5.94, 1.367, 17.172], [3.584, 8.695, 21.828], [1.7, 9.925, 19.439], [8.827, 7.29, 22.315], [3.792, 1.209, 14.319], [6.3, 5.964, 14.427], [5.822, 7.882, 16.611], [10.496, 7.407, 12.69], [4.814, 6.322, 12.71], [8.137, 0.392, 14.327], [3.736, 6.342, 14.708], [1.26, 7.572, 16.033], [8.516, 4.226, 17.354], [3.342, 4.257, 17.137], [7.988, 8.204, 17.808], [3.178, 1.911, 17.84], [1.954, 7.43, 13.836], [8.454, 3.97, 14.901], [9.984, 1.362, 15.207], [0.193, 3.357, 14.014], [8.621, 6.72, 13.804], [2.6, 6.136, 12.154], [1.898, 0.486, 15.056], [0.722, 0.004, 17.001]]}, "structure_after_r2SCAN": {"cell_angstrom": [10.5, 10.5, 29.0], "elements": "O O O O O Si O Si O O O O Si O Si O Si O Si O O O O Si O Si Si Si O Si O O O Si O Si Si O Si Si O O Si O O Si O Si O O O O O O O Si Si O O O O Si O O O O O O Si O O Si O Hf O O O O Hf Hf O O Hf O O Hf O O Hf O Hf O O O O O Hf O Hf O O O O O O O Hf O O O Hf Hf Hf O O Hf O Hf Hf O O O Hf Hf Hf O O O O O O Hf Hf Hf O O Hf O O O O O O Hf O O O O Gd Ho O O Gd O Gd O Gd O O Ho Ho O Ho O", "tags": "00010111010101100110000000010110111000000010110111001100010111111011110112222121121122112121222212112222122121122112121222111122211211121111121211111111111111111111", "positions_angstrom": [[1.98, 3.914, 7.922], [7.871, 2.614, 8.04], [5.545, 5.747, 6.544], [3.081, 9.814, 10.51], [4.013, 0.08, 5.964], [2.271, 2.916, 16.799], [4.234, 6.791, 8.924], [2.07, 4.828, 11.251], [9.98, 6.447, 5.162], [0.14, 5.424, 14.502], [4.756, 4.007, 8.312], [5.075, 0.176, 12.125], [0.583, 4.335, 8.652], [5.387, 8.527, 10.54], [4.322, 9.396, 11.473], [0.914, 9.46, 8.902], [7.845, 2.907, 6.425], [6.129, 9.921, 14.536], [2.008, 0.032, 9.517], [8.814, 4.104, 5.904], [8.344, 1.584, 5.59], [6.611, 7.559, 8.221], [1.002, 4.284, 5.508], [5.262, 9.753, 6.58], [1.362, 9.98, 6.388], [8.335, 0.04, 6.112], [10.143, 5.045, 6.003], [10.175, 0.843, 11.107], [5.351, 8.254, 5.956], [7.086, 4.746, 11.114], [9.876, 1.538, 12.535], [2.798, 0.661, 8.216], [8.967, 1.624, 17.338], [10.328, 8.904, 12.617], [8.674, 9.88, 16.093], [9.176, 7.733, 5.801], [5.084, 4.227, 6.742], [10.095, 8.07, 7.097], [2.203, 3.553, 6.334], [0.196, 9.522, 7.453], [6.27, 3.27, 6.174], [4.989, 9.603, 8.167], [5.318, 0.582, 13.7], [9.394, 0.018, 7.367], [8.927, 1.24, 10.125], [4.507, 5.199, 9.394], [2.123, 1.965, 6.029], [9.831, 0.46, 16.504], [10.119, 9.724, 11.257], [3.454, 4.516, 10.389], [6.756, 10.362, 6.451], [8.835, 9.25, 5.183], [1.074, 9.515, 13.494], [8.847, 8.906, 13.343], [10.26, 2.956, 8.824], [2.582, 0.539, 6.616], [6.294, 7.138, 6.674], [6.5, 1.749, 13.731], [7.734, 7.048, 5.993], [3.965, 8.364, 12.659], [7.779, 5.986, 11.838], [0.041, 6.305, 15.885], [5.911, 5.43, 10.201], [1.47, 3.718, 12.231], [1.145, 1.098, 10.404], [10.331, 5.324, 7.605], [6.144, 4.077, 12.285], [0.953, 5.078, 10.045], [8.762, 2.64, 9.36], [8.095, 3.749, 10.355], [3.7, 4.014, 5.926], [5.262, 8.139, 8.969], [3.959, 9.571, 18.062], [1.853, 7.019, 21.94], [5.351, 0.336, 23.468], [0.103, 0.649, 21.641], [5.35, 3.143, 23.406], [1.891, 6.957, 19.851], [8.854, 1.768, 21.935], [5.296, 9.695, 16.507], [8.966, 1.753, 19.895], [1.851, 0.336, 23.463], [3.444, 5.597, 19.347], [1.941, 2.609, 15.241], [5.354, 8.396, 23.414], [5.354, 7.02, 21.944], [9.062, 6.994, 15.772], [4.883, 4.135, 19.142], [3.604, 9.684, 23.039], [1.794, 1.693, 19.877], [0.104, 9.686, 23.037], [3.198, 9.119, 15.76], [3.602, 0.65, 21.648], [8.853, 5.583, 23.465], [5.348, 5.582, 23.467], [7.107, 8.428, 21.462], [5.084, 6.02, 16.104], [0.102, 5.902, 21.646], [0.152, 2.813, 19.382], [7.224, 5.705, 17.891], [1.851, 5.582, 23.461], [3.602, 5.903, 21.645], [1.849, 3.143, 23.4], [7.102, 5.904, 21.652], [7.006, 3.058, 18.452], [3.596, 3.172, 21.45], [0.1, 4.432, 23.03], [5.24, 1.346, 19.554], [0.102, 8.423, 21.459], [10.43, 5.349, 17.185], [0.153, 5.942, 19.141], [3.599, 4.433, 23.032], [5.351, 1.768, 21.938], [8.918, 9.907, 18.845], [3.556, 6.704, 17.644], [7.104, 9.686, 23.044], [0.279, 7.792, 18.061], [1.851, 1.768, 21.932], [5.076, 2.785, 17.626], [1.856, 8.394, 23.409], [8.851, 3.144, 23.404], [0.098, 3.174, 21.447], [2.303, 8.404, 17.454], [7.432, 0.886, 18.625], [10.468, 9.048, 19.55], [5.887, 3.965, 16.082], [7.101, 3.177, 21.452], [7.103, 0.653, 21.654], [8.854, 8.395, 23.417], [0.817, 2.875, 17.5], [5.343, 6.381, 19.915], [7.101, 4.433, 23.036], [6.665, 3.733, 14.212], [3.361, 0.508, 19.301], [9.282, 4.394, 19.26], [8.857, 0.337, 23.465], [6.732, 4.866, 19.603], [1.595, 4.513, 19.442], [6.59, 9.604, 18.075], [9.118, 7.188, 19.817], [6.012, 1.162, 16.888], [3.611, 8.426, 21.458], [1.826, 9.622, 19.231], [8.854, 7.022, 21.945], [3.99, 0.965, 14.469], [6.464, 5.808, 14.356], [5.946, 7.766, 16.37], [10.638, 7.328, 12.568], [4.984, 6.318, 12.61], [8.288, 0.311, 14.129], [3.931, 6.23, 14.59], [1.332, 7.28, 15.882], [8.523, 3.968, 17.042], [3.406, 4.079, 16.996], [8.012, 7.999, 17.597], [3.217, 1.685, 17.532], [2.145, 7.426, 13.783], [8.527, 3.675, 14.66], [10.143, 1.197, 15.056], [0.262, 3.195, 13.885], [8.761, 6.656, 13.601], [2.71, 6.051, 12.121], [1.988, 0.322, 14.988], [0.782, -0.197, 16.871]]}, "notes_on_the_results": {"known_limit": "Where our DFT code holds a lanthanide's 4f shell in the core, it uses pslibrary's PAW files with an added f projector. That projector was set by agreement with VASP, so a repeat in VASP isn't wholly independent. "}, "run_times": ["melt and quench of 2 cells with the learned potential PET-MAD, 64 runs (164 atoms): 2,110 to 5,670 s each on 4 vCPUs (AMD EPYC, Intel Xeon).", "r²SCAN relaxation in VASP, 128 runs (164 atoms): 1,532 to 10,243 s each on 16 vCPUs (AMD EPYC, Intel Xeon).", "HSE06 single point in VASP, 4 runs (164 atoms): 1,679 to 2,540 s each on 16 vCPUs (AMD EPYC, Intel Xeon)."]}